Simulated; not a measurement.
{"material": "ZrO2 with N on 6.25% of the anion sites and compensating vacancies on 3.12% of the O sites, stress-free", "wanted": "its permittivity, stiffness and piezoelectric constants", "series": ["ZrO2 with 2n N on anion sites and n anion vacancies, in a cell of 32 formula units, stress-free: the number n changes", "Fluorite oxides with 4 N on anion sites and 2 anion vacancies, in a cell of 32 formula units, stress-free: the host changes"], "method": "Plane-wave PAW DFT in our DFT code, at 0 K, in a neutral periodic cell of 32 formula units, Zr32O58N4, with a smooth cutoff centred at 570 eV (510 in HSE06). Structures were searched with the learned potential PET-MAD, and relaxed on the forces of r²SCAN+rVV10. Vacancies and guest anions are on the lowest sites that a search of each stress-free phase found. The search for the tetragonal phase leans against forms in which Hf and Zr lose their eighth bond, so such a form can lie lower. The cell's edges are relaxed and its angles held, but for the monoclinic one. Values in r²SCAN, PBEsol, LDA and HSE06 are each relaxed again in that functional, on its own lattice. Gaps are between the last filled and the first empty level on four k-points that include Γ, after a search for lower electronic states. Optical permittivities and Born charges are by perturbation theory, on k-points that our DFT code refines. The ions' harmonic response, the stiffness and the Berry phases are by finite differences on the k-point (¼, ¼, ¼), and in HSE06 on those four points.", "definitions": "Permittivities are relative and at fixed strain, stiffnesses are at fixed field, and piezoelectric constants are the proper ones. All are those of one domain, with no part from moving walls, hopping defects or a change of phase. Axes 1, 2 and 3 are x, y and z, which lie along or near each cell's a, b and c. In the polar phase a is the long axis, and c points along the polarisation as counted from the fluorite structure. The tetragonal phase has a cell like the fluorite's, and its fourfold axis is that of its largest shift, which is usually a. d33f is along c, with the plane across it clamped. A mean is a third of the trace. The effective polar frequency is that at which one vibration with all the Born charges' strength would give the ions' part of the permittivity. The shifts are means along axis 3, for a field or a strain along it, and linearity is tested only there. Coordinations are Hoppe's effective ones.", "known_errors": ["Mean errors of r²SCAN+rVV10 against measurements at room temperature, with marks that were set beforehand: monoclinic and polar fluorites' static permittivity, 17% on 4 values (mark 25%); bulk yttria-stabilised zirconia's static permittivity, 21% on 4 values (mark 20%) and 44% on 1 change with doping, which misses; doped tetragonal and cubic films' static permittivity, 41% on 6 values (mark 25%), which misses; yttria-stabilised zirconia's optical permittivity, 9% on 1 value (mark 10%).", "For HfO2 and its alloys alone, the sizes were off by these amounts: static permittivity −31 to +145% (8 values).", "For ZrO2 and its alloys alone, the sizes were off by these amounts: static permittivity −11 to +27% (6 values); optical permittivity +9% (1 value).", "Laboratories differ by up to about half on these permittivities. Stiffnesses, piezoelectric constants, strained films and uncompensated vacancies weren't checked against measurements.", "Against denser k-meshes, in one or two doped cells, the semilocal permittivities, stiffnesses and e33 moved by 0.2% at most, and the shears' e by under 2%, but the one k-point splits tetragonal HfO2's two equal principal values by up to 6%.", "In 16 polar cells VASP, along our DFT code's patterns of shifts, differed on average by 2.9% in the ions' part of ε33, 3.7% in e33 and 0.6% in C33.", "In 3 doped hafnias, the standard deviation between two or three quasi-random arrangements was 0 to 2% in the monoclinic phase's mean static permittivity, 1 to 5% in the polar one's, 18 to 39% in the tetragonal one's and 7 to 43% in e33.", "In 5 doped zirconias, the standard deviation between two or three quasi-random arrangements was 0 to 1% in the monoclinic phase's mean static permittivity, 1 to 10% in the polar one's, 2 to 7% in the tetragonal one's and 3 to 32% in e33."], "doubts": ["Some of these results are doubtful; see the notes after them."], "phases": {"polar orthorhombic (Pca2₁)": {"mean_static_permittivity": {"r²SCAN+rVV10": 27.8, "r²SCAN": 28.4, "PBEsol": 29.1, "LDA": 28.6, "HSE06": 27.0}, "static_permittivity_11_22_33": {"r²SCAN+rVV10": [22.2, 29.6, 31.5], "r²SCAN": [22.6, 30.8, 31.7], "PBEsol": [23.5, 31.8, 32.1], "LDA": [22.4, 29.9, 33.4], "HSE06": [21.9, 29.3, 29.9]}, "mean_optical_permittivity": {"r²SCAN+rVV10": 5.25, "r²SCAN": 5.23, "PBEsol": 5.73, "LDA": 5.72, "HSE06": 4.86}, "e33_C_per_m2": {"r²SCAN+rVV10": -0.4, "r²SCAN": -0.26, "PBEsol": -0.37, "LDA": -0.43, "HSE06": -0.2}, "e31_C_per_m2": {"r²SCAN+rVV10": -0.49, "r²SCAN": -0.73, "PBEsol": -0.37, "LDA": 0.37, "HSE06": -0.76}, "e32_C_per_m2": {"r²SCAN+rVV10": -0.93, "r²SCAN": -0.93, "PBEsol": -0.84, "LDA": -0.68, "HSE06": -0.85}, "e15_C_per_m2": {"r²SCAN+rVV10": 0.1, "r²SCAN": 0.05, "PBEsol": 0.1, "LDA": 0.24, "HSE06": 0.04}, "e24_C_per_m2": {"r²SCAN+rVV10": 1.02, "r²SCAN": 1.02, "PBEsol": 1.07, "LDA": 1.15, "HSE06": 0.93}, "d33_pm_per_V": {"r²SCAN+rVV10": -0.1, "r²SCAN": 0.4, "PBEsol": -0.2, "LDA": -0.9, "HSE06": 0.5}, "d31_pm_per_V": {"r²SCAN+rVV10": -0.4, "r²SCAN": -1.4, "PBEsol": -0.1, "LDA": 2.4, "HSE06": -1.6}, "d32_pm_per_V": {"r²SCAN+rVV10": -2.0, "r²SCAN": -1.9, "PBEsol": -2.0, "LDA": -2.1, "HSE06": -1.6}, "d15_pm_per_V": {"r²SCAN+rVV10": 1.4, "r²SCAN": 0.8, "PBEsol": 1.5, "LDA": 3.5, "HSE06": 0.7}, "d24_pm_per_V": {"r²SCAN+rVV10": 13.9, "r²SCAN": 14.3, "PBEsol": 15.6, "LDA": 16.3, "HSE06": 12.5}, "d33f_pm_per_V": {"r²SCAN+rVV10": -0.94, "r²SCAN": -0.58, "PBEsol": -0.9, "LDA": -0.97, "HSE06": -0.42}, "C11_C22_C33_GPa": {"r²SCAN+rVV10": [360, 419, 412], "r²SCAN": [343, 414, 409], "PBEsol": [348, 404, 397], "LDA": [374, 428, 418], "HSE06": [347, 428, 422]}, "C23_C13_C12_GPa": {"r²SCAN+rVV10": [140, 111, 142], "r²SCAN": [137, 104, 134], "PBEsol": [138, 111, 140], "LDA": [149, 126, 155], "HSE06": [139, 102, 133]}, "C44_C55_C66_GPa": {"r²SCAN+rVV10": [74, 70, 96], "r²SCAN": [73, 66, 93], "PBEsol": [69, 66, 92], "LDA": [71, 70, 97], "HSE06": [76, 67, 95]}, "Hill_bulk_and_shear_moduli_GPa": {"r²SCAN+rVV10": [219, 97], "r²SCAN": [211, 95], "PBEsol": [213, 92], "LDA": [230, 96], "HSE06": [214, 98]}, "gap_eV": {"r²SCAN+rVV10": 3.54, "r²SCAN": 3.56, "PBEsol": 3.13, "LDA": 3.12, "HSE06": 4.51}, "lattice_constants_A": {"r²SCAN+rVV10": [5.221, 5.086, 5.11], "r²SCAN": [5.237, 5.095, 5.122], "PBEsol": [5.206, 5.074, 5.097], "LDA": [5.16, 5.041, 5.06], "HSE06": [5.218, 5.079, 5.105]}, "what_explains_them_in_r²SCAN+rVV10": {"volume_per_cation_site_A3": 33.92, "density_g_per_cm3": 5.97, "by_element": {"Zr": {"coordination": 6.6, "bond_A": 2.149, "bader_charge_e": 2.66, "mean_born_charge_e": 5.32, "shift_against_O_pm_per_MV_per_cm": 1.12, "shift_against_O_pm_per_percent_of_strain": -0.56}, "N": {"coordination": 3.8, "bond_A": 2.162, "bader_charge_e": -1.73, "mean_born_charge_e": -3.28, "shift_against_O_pm_per_MV_per_cm": 0.21, "shift_against_O_pm_per_percent_of_strain": -0.76}, "O": {"coordination": 3.4, "bond_A": 2.147, "bader_charge_e": -1.35, "mean_born_charge_e": -2.71}}, "largest_shear_stress_that_the_held_shape_leaves_GPa": 0.5, "anions'_mean_polar_shift_A": 0.22, "vacancies'_and_guest_anions'_sites": [{"what": "N", "bonded_sites": ["Zr", "Zr", "Zr", "Zr"], "nearest_vacancy_A": 2.5}, {"what": "anion vacancy", "bonded_sites": ["Zr", "Zr", "Zr"], "nearest_vacancy_A": 4.8}, {"what": "N", "bonded_sites": ["Zr", "Zr", "Zr"], "nearest_vacancy_A": 2.8}, {"what": "anion vacancy", "bonded_sites": ["Zr", "Zr", "Zr"], "nearest_vacancy_A": 4.8}, {"what": "N", "bonded_sites": ["Zr", "Zr", "Zr", "Zr"], "nearest_vacancy_A": 3.7}, {"what": "N", "bonded_sites": ["Zr", "Zr", "Zr"], "nearest_vacancy_A": 2.7}], "effective_polar_frequency_per_cm": 290, "ions'_part_of_the_permittivity_33": {"linear": 26.3, "between fields of ±1 MV/cm": 26.5}, "with_the_ions_clamped": {"e33_C_per_m2": 0.55, "C33_GPa": 444}, "ions'_part_of_e33_C_per_m2": {"linear": -0.95, "between strains of ±0.5%": -0.95}}}, "tetragonal (P4₂/nmc)": {"mean_static_permittivity": {"r²SCAN+rVV10": 42.6, "r²SCAN": 49.3, "PBEsol": 46.0, "LDA": 37.5, "HSE06": 46.2}, "static_permittivity's_principal_values": {"r²SCAN+rVV10": [21.5, 48.5, 57.8], "r²SCAN": [21.4, 56.2, 70.4], "PBEsol": [23.1, 52.3, 62.5], "LDA": [23.5, 41.2, 47.7], "HSE06": [21.4, 52.3, 65.0]}, "mean_optical_permittivity": {"r²SCAN+rVV10": 5.33, "r²SCAN": 5.3, "PBEsol": 5.84, "LDA": 5.85, "HSE06": 4.93}, "Hill_bulk_and_shear_moduli_GPa": {"r²SCAN+rVV10": [197, 73]}, "gap_eV": {"r²SCAN+rVV10": 3.85, "r²SCAN": 3.88, "PBEsol": 3.35, "LDA": 3.28, "HSE06": 4.9}, "lattice_constants_A": {"r²SCAN+rVV10": [5.161, 5.094, 5.082], "r²SCAN": [5.184, 5.105, 5.093], "PBEsol": [5.14, 5.08, 5.069], "LDA": [5.082, 5.041, 5.03], "HSE06": [5.159, 5.087, 5.075]}, "share_of_Hf_and_Zr_with_eight_bonds_of_those_that_vacancies_allow": {"r²SCAN+rVV10": 1.0, "r²SCAN": 1.0, "PBEsol": 1.0, "LDA": 1.0, "HSE06": 1.0}, "what_explains_them_in_r²SCAN+rVV10": {"volume_per_cation_site_A3": 33.4, "density_g_per_cm3": 6.064, "by_element": {"Zr": {"coordination": 6.8, "bond_A": 2.165, "bader_charge_e": 2.67, "mean_born_charge_e": 5.42, "shift_against_O_pm_per_MV_per_cm": 1.7}, "O": {"coordination": 3.5, "bond_A": 2.164, "bader_charge_e": -1.35, "mean_born_charge_e": -2.75}, "N": {"coordination": 3.9, "bond_A": 2.174, "bader_charge_e": -1.76, "mean_born_charge_e": -3.45, "shift_against_O_pm_per_MV_per_cm": 0.59}}, "largest_shear_stress_that_the_held_shape_leaves_GPa": 0.5, "anions'_mean_tetragonal_shift_along_a_b_c_A": [0.21, 0.0, 0.0], "vacancies'_and_guest_anions'_sites": [{"what": "anion vacancy", "bonded_sites": ["Zr", "Zr", "Zr", "Zr"], "nearest_vacancy_A": 5.7}, {"what": "N", "bonded_sites": ["Zr", "Zr", "Zr", "Zr"], "nearest_vacancy_A": 2.6}, {"what": "N", "bonded_sites": ["Zr", "Zr", "Zr", "Zr"], "nearest_vacancy_A": 2.6}, {"what": "N", "bonded_sites": ["Zr", "Zr", "Zr", "Zr"], "nearest_vacancy_A": 2.6}, {"what": "N", "bonded_sites": ["Zr", "Zr", "Zr", "Zr"], "nearest_vacancy_A": 2.6}, {"what": "anion vacancy", "bonded_sites": ["Zr", "Zr", "Zr", "Zr"], "nearest_vacancy_A": 5.7}], "effective_polar_frequency_per_cm": 229, "ions'_part_of_the_permittivity_33": {"linear": 43.4, "between fields of ±1 MV/cm": 43.3}}}, "monoclinic (P2₁/c)": {"mean_static_permittivity": {"r²SCAN+rVV10": 19.6, "r²SCAN": 20.1, "PBEsol": 20.6, "LDA": 19.4, "HSE06": 19.3}, "static_permittivity's_principal_values": {"r²SCAN+rVV10": [17.2, 20.4, 21.3], "r²SCAN": [17.6, 20.9, 21.8], "PBEsol": [18.0, 21.3, 22.4], "LDA": [17.0, 20.0, 21.1], "HSE06": [17.1, 20.0, 20.8]}, "mean_optical_permittivity": {"r²SCAN+rVV10": 5.02, "r²SCAN": 5.0, "PBEsol": 5.47, "LDA": 5.46, "HSE06": 4.65}, "Hill_bulk_and_shear_moduli_GPa": {"r²SCAN+rVV10": [208, 92]}, "gap_eV": {"r²SCAN+rVV10": 3.45, "r²SCAN": 3.49, "PBEsol": 3.1, "LDA": 3.05, "HSE06": 4.43}, "lattice_constants_A": {"r²SCAN+rVV10": [5.323, 5.16, 5.212], "r²SCAN": [5.34, 5.175, 5.219], "PBEsol": [5.31, 5.151, 5.202], "LDA": [5.267, 5.113, 5.166], "HSE06": [5.323, 5.166, 5.198]}, "what_explains_them_in_r²SCAN+rVV10": {"angles_deg": [90.0, 90.0, 99.4], "volume_per_cation_site_A3": 35.31, "density_g_per_cm3": 5.737, "by_element": {"Zr": {"coordination": 6.5, "bond_A": 2.141, "bader_charge_e": 2.65, "mean_born_charge_e": 5.23, "shift_against_O_pm_per_MV_per_cm": 0.57}, "O": {"coordination": 3.4, "bond_A": 2.143, "bader_charge_e": -1.34, "mean_born_charge_e": -2.66}, "N": {"coordination": 3.8, "bond_A": 2.134, "bader_charge_e": -1.71, "mean_born_charge_e": -3.24, "shift_against_O_pm_per_MV_per_cm": 0.04}}, "largest_shear_stress_that_the_held_shape_leaves_GPa": 0.9, "vacancies'_and_guest_anions'_sites": [{"what": "N", "bonded_sites": ["Zr", "Zr", "Zr", "Zr"], "nearest_vacancy_A": 4.1}, {"what": "anion vacancy", "bonded_sites": ["Zr", "Zr", "Zr"], "nearest_vacancy_A": 5.6}, {"what": "N", "bonded_sites": ["Zr", "Zr", "Zr", "Zr"], "nearest_vacancy_A": 2.5}, {"what": "N", "bonded_sites": ["Zr", "Zr", "Zr", "Zr"], "nearest_vacancy_A": 2.5}, {"what": "anion vacancy", "bonded_sites": ["Zr", "Zr", "Zr"], "nearest_vacancy_A": 5.6}, {"what": "N", "bonded_sites": ["Zr", "Zr", "Zr", "Zr"], "nearest_vacancy_A": 4.0}], "effective_polar_frequency_per_cm": 353, "ions'_part_of_the_permittivity_33": {"linear": 15.4, "between fields of ±1 MV/cm": 15.4}}}}, "changes": {"from": "ZrO2, stress-free", "the polar phase's mean static permittivity": {"r²SCAN+rVV10": 2.8, "r²SCAN": 2.6, "PBEsol": 2.7, "LDA": 4.1, "HSE06": 2.2, "methods_agree_on_the_sign": "yes"}, "the polar phase's e33, in C/m²": {"r²SCAN+rVV10": 1.26, "r²SCAN": 1.22, "PBEsol": 1.19, "LDA": 1.35, "HSE06": 1.21, "methods_agree_on_the_sign": "yes"}, "the polar phase's d33 with its plane clamped, in pm/V": {"r²SCAN+rVV10": 3.49, "r²SCAN": 3.32, "PBEsol": 3.39, "LDA": 3.79, "HSE06": 3.14, "methods_agree_on_the_sign": "yes"}, "the tetragonal phase's mean static permittivity": {"r²SCAN+rVV10": -6.1, "r²SCAN": -7.5, "PBEsol": -5.5, "LDA": -2.7, "HSE06": -6.1, "methods_agree_on_the_sign": "yes"}, "the monoclinic phase's mean static permittivity": {"r²SCAN+rVV10": -0.2, "r²SCAN": 0.0, "PBEsol": 0.0, "LDA": -0.1, "HSE06": 0.1, "methods_agree_on_the_sign": "too close to tell"}}, "r²SCAN+rVV10_structure_of_the_polar_phase": {"cell_A": [[10.442, 0.0, 0.0], [0.0, 10.172, 0.0], [0.0, 0.0, 10.22]], "fractional_positions": {"Zr": "0.9960 0.9871 0.0096; 0.9949 0.9982 0.5136; 0.0064 0.7582 0.7518; 0.0173 0.7583 0.2549; 0.9853 0.4913 0.9994; 0.9853 0.4957 0.5019; 0.0212 0.2563 0.7258; 0.0112 0.2585 0.2558; 0.7548 0.9892 0.7409; 0.7686 0.9918 0.2491; 0.7404 0.7645 0.9890; 0.7410 0.7530 0.4948; 0.7634 0.4895 0.7543; 0.7660 0.4928 0.2487; 0.7344 0.2576 0.0054; 0.7457 0.2526 0.5104; 0.4837 0.9935 0.9955; 0.5013 0.9853 0.4888; 0.5061 0.7561 0.7448; 0.5164 0.7542 0.2412; 0.4840 0.4911 0.0009; 0.4878 0.4911 0.5000; 0.5145 0.2571 0.7558; 0.5149 0.2607 0.2560; 0.2383 0.9970 0.7578; 0.2636 0.9959 0.2536; 0.2367 0.7542 0.9983; 0.2376 0.7583 0.5002; 0.2585 0.4873 0.7517; 0.2655 0.4942 0.2482; 0.2264 0.2568 0.0053; 0.2326 0.2729 0.4962", "N": "0.8676 0.8885 0.8714; 0.8658 0.1209 0.6245; 0.1281 0.3917 0.6205; 0.1439 0.1241 0.6056", "O": "0.8841 0.8563 0.6171; 0.8685 0.8595 0.3723; 0.8903 0.8574 0.1272; 0.9267 0.5910 0.8266; 0.8153 0.5941 0.5765; 0.9311 0.5932 0.3214; 0.8161 0.5928 0.0677; 0.8633 0.3455 0.8743; 0.8818 0.3714 0.6260; 0.8632 0.3577 0.3776; 0.8853 0.3605 0.1262; 0.9254 0.1004 0.3468; 0.8288 0.0989 0.0810; 0.6016 0.8892 0.8666; 0.6384 0.8854 0.6156; 0.6187 0.8894 0.3647; 0.6408 0.8945 0.1162; 0.6795 0.6620 0.8153; 0.5642 0.6607 0.5662; 0.6834 0.6576 0.3185; 0.5684 0.6578 0.0677; 0.6148 0.3917 0.8771; 0.6344 0.3870 0.6272; 0.6174 0.3918 0.3767; 0.6329 0.3912 0.1275; 0.6711 0.1468 0.8429; 0.5766 0.1428 0.5909; 0.6749 0.1472 0.3412; 0.5686 0.1519 0.0879; 0.3582 0.8542 0.8687; 0.3811 0.8892 0.6180; 0.3705 0.8580 0.3695; 0.3885 0.8606 0.1198; 0.4314 0.5893 0.8232; 0.3218 0.5967 0.5790; 0.4343 0.5933 0.3219; 0.3201 0.5913 0.0744; 0.3611 0.3538 0.8758; 0.3863 0.3473 0.6213; 0.3683 0.3656 0.3718; 0.3841 0.3553 0.1256; 0.4041 0.1009 0.8205; 0.4172 0.1068 0.3519; 0.3192 0.0939 0.0790; 0.1143 0.8814 0.8795; 0.1351 0.8749 0.6340; 0.1208 0.8965 0.3778; 0.1390 0.8895 0.1269; 0.1753 0.6493 0.8274; 0.0657 0.6611 0.5673; 0.1850 0.6598 0.3247; 0.0689 0.6550 0.0773; 0.1146 0.3844 0.8745; 0.1164 0.3966 0.3702; 0.1341 0.3925 0.1238; 0.1225 0.1287 0.8645; 0.1763 0.1592 0.3301; 0.0710 0.1517 0.0987"}}, "notes_on_the_results": {"doubts": ["In every method the polar cell lies 26 to 28% of the way from the pure phase to the tetragonal phase, so its piezoelectric constants can be far from an undistorted one's.", "Of two searches for the stress-free polar phase, before any neutral vacancy was added, the less distorted cell was kept, which lay 26% of the way to another phase or variant. The other, at 29%, was 15 meV per formula unit lower in r²SCAN+rVV10."]}, "run_times": ["one phase's search with PET-MAD, and its r²SCAN+rVV10 relaxations in our DFT code, 6 runs (94 atoms): 609 to 5,259 s each on 8 vCPUs (AMD EPYC).", "r²SCAN+rVV10 relaxations and responses to fields and strains, for 3 phases, in our DFT code (94 atoms): 2,412 s on 16 vCPUs (AMD EPYC).", "the phases relaxed again in r²SCAN, in our DFT code, with steps from PET-MAD (94 atoms): 135 s on 8 vCPUs (AMD EPYC).", "r²SCAN relaxations and responses to fields and strains, for 3 phases, in our DFT code (94 atoms): 970 s on 16 vCPUs (AMD EPYC).", "the phases relaxed again in PBEsol, in our DFT code, with steps from PET-MAD (94 atoms): 91 s on 8 vCPUs (AMD EPYC).", "PBEsol relaxations and responses to fields and strains, for 3 phases, in our DFT code (94 atoms): 883 s on 16 vCPUs (AMD EPYC).", "the phases relaxed again in LDA, in our DFT code, with steps from PET-MAD (94 atoms): 90 s on 8 vCPUs (AMD EPYC).", "LDA relaxations and responses to fields and strains, for 3 phases, in our DFT code (94 atoms): 752 s on 16 vCPUs (AMD EPYC).", "HSE06 relaxations and responses to fields and strains, for 3 phases, in our DFT code (94 atoms): 328 s on one H200."]}